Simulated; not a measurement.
{"formula": "HgCdS2", "space_group": "P3m1", "property": "Seebeck coefficient against doping and temperature", "of": {"carriers": "holes"}, "method": {"name": "Boltzmann equation at a constant relaxation time, on r²SCAN's bands with spin–orbit coupling and without rVV10", "program": "The DFT code and BoltzTraP2 26.3.1", "known_error": "In our tests on 18 doped crystals with gaps under 1 eV in r²SCAN, it missed 76 measured coefficients by 24 μV/K in the median, and nine in ten by under 100."}, "notes": ["BoltzTraP2 interpolated the bands from 78 k-points that symmetry leaves distinct, and misses further points near the edges by about 3 meV.", "Each mass is that of one parabolic band with as many holes and the same conductivity or Seebeck coefficient. Those are of the holes alone, and count the undoped crystal's own among them.", "The values without an axis are for grains of all orientations side by side.", "While one sign of carrier conducts, the coefficient depends on how the relaxation time changes with energy, and not on its length. The second set of values has scattering in proportion to the density of states, which in doped crystals missed measurements by more, nearly always falling short, and sometimes had the wrong sign.", "Doping only moves the Fermi level in the static crystal's bands, which is crude at 10²¹ per cm³. Phonon drag and polarons are left out, and whether the crystal can be so doped or so heated isn't calculated.", "The remaining notes are on the crystal's structure and ground state.", "Without spin–orbit coupling, a narrow gap in r²SCAN+rVV10 of a compound of Sb, Te, Hg or Tl can be too wide as well as too narrow."], "caution": "Some of these results are doubtful; see the notes after them.", "structure": {"cell": {"a": 4.159, "c": 6.765}, "sites": [["Hg", "1a", 0, 0, 0], ["Cd", "1b", "1/3", "2/3", 0.497], ["S", "1a", 0, 0, 0.378], ["S", "1b", "1/3", "2/3", 0.8727]], "relaxed_in": "r²SCAN+rVV10", "starting_structure": "a calculated one, made by putting other elements into a structure from the Materials Project or the Crystallography Open Database and relaxing it with the learned potential PET-OMat"}, "values": {"net_doping_per_cm3": [1e+18, 1e+19, 1e+20, 1e+21], "seebeck_coefficient_microvolt_per_K": {"300 K": [551, 355, 172, 60], "600 K": [593, 454, 262, 109], "900 K": [-139, 449, 320, 148]}, "seebeck_coefficient_with_scattering_by_density_of_states_microvolt_per_K": {"300 K": [470, 280, 122, 28], "600 K": [-366, 344, 194, 64], "900 K": [-328, -328, 209, 97]}, "seebeck_coefficient_by_axis_microvolt_per_K": {"a": {"300 K": [552, 356, 174, 59], "600 K": [599, 454, 262, 109], "900 K": [-115, 455, 319, 148]}, "c": {"300 K": [548, 351, 167, 61], "600 K": [572, 454, 264, 110], "900 K": [-199, 428, 322, 149]}}, "conductivity_over_relaxation_time_1e18_per_ohm_m_s": {"300 K": [0.023, 0.23, 2.4, 23], "600 K": [0.024, 0.23, 2.3, 22], "900 K": [0.13, 0.24, 2.3, 22]}, "conductivity_over_relaxation_time_by_axis_1e18_per_ohm_m_s": {"a": {"300 K": [0.026, 0.26, 2.7, 26], "600 K": [0.028, 0.27, 2.7, 26], "900 K": [0.14, 0.28, 2.6, 25]}, "c": {"300 K": [0.016, 0.16, 1.6, 16], "600 K": [0.017, 0.16, 1.6, 16], "900 K": [0.12, 0.17, 1.6, 15]}}, "undoped_seebeck_coefficient_microvolt_per_K": {"600 K": -398, "900 K": -258}, "undoped_seebeck_coefficient_with_scattering_by_density_of_states_microvolt_per_K": {"600 K": -443, "900 K": -283}, "undoped_seebeck_coefficient_by_axis_microvolt_per_K": {"a": {"600 K": -385, "900 K": -246}, "c": {"600 K": -428, "900 K": -284}}, "undoped_conductivity_over_relaxation_time_1e18_per_ohm_m_s": {"600 K": 0.018, "900 K": 0.2}, "undoped_conductivity_over_relaxation_time_by_axis_1e18_per_ohm_m_s": {"a": {"600 K": 0.019, "900 K": 0.21}, "c": {"600 K": 0.016, "900 K": 0.18}}, "undoped_carriers_of_each_sign_per_cm3": {"600 K": 6.2e+16, "900 K": 7.9e+17}, "fermi_level_below_the_valence_band_top_eV": {"300 K": [-0.09, -0.03, 0.05, 0.22], "600 K": [-0.25, -0.13, 0.0, 0.21], "900 K": [-0.4, -0.25, -0.06, 0.18]}, "conductivity_mass_in_electron_masses": {"300 K": [1.2, 1.2, 1.2, 1.2], "600 K": [1.2, 1.2, 1.2, 1.3], "900 K": [1.2, 1.2, 1.2, 1.3]}, "seebeck_mass_in_electron_masses": {"300 K": [1.6, 1.6, 1.6, 2.0], "600 K": [1.7, 1.7, 1.7, 2.0], "900 K": [1.8, 1.8, 1.9, 2.0]}, "highest_power_factor_over_relaxation_time_1e10_W_per_m_K2_s": {"300 K": 8.0, "600 K": 27, "900 K": 48}, "doping_at_that_power_factor_per_cm3": {"300 K": 1e+21, "600 K": 1e+21, "900 K": 1e+21}, "seebeck_coefficient_at_that_power_factor_microvolt_per_K": {"300 K": 60, "600 K": 109, "900 K": 148}, "with_a_coefficient_of_at_least_100_microvolt_per_K": {"highest_power_factor_over_relaxation_time_1e10_W_per_m_K2_s": {"300 K": 7.4}, "doping_at_that_power_factor_per_cm3": {"300 K": 2e+20}, "seebeck_coefficient_at_that_power_factor_microvolt_per_K": {"300 K": 122}}, "gap_of_these_bands_eV": 0.57}, "ground_state": {"method": "r²SCAN+rVV10", "program": "dft", "energy_above_hull_meV_per_atom": 25, "magnetic_order": "none"}, "notes_on_the_results": {"notes": ["The undoped crystal's own electrons and holes change the coefficient by 10 μV/K or more up to 10¹⁸ per cm³ at 600 K and up to 10¹⁹ at 900 K, and the second set's often at heavier doping and lower temperature too. Those values, of which some even have their sign reversed, hang on the gap, and on giving electrons and holes the same relaxation time. r²SCAN usually makes a gap too narrow. HSE06 gives these bands a gap of 1.17 eV.", "The bands have a gap of 0.57 eV, against a gap of 0.60 eV without spin–orbit coupling.", "Within 0.3 eV of their top, the valence bands have maxima at Γ (one valley), at Γ (one valley, 0.05 eV lower) and at Γ (one valley, 0.16 eV lower).", "The undoped values hang on the gap, and the coefficient above all on the assumption that electrons and holes have the same relaxation time. At 600 K they hold only for a perfect crystal, since a real one's defects can outnumber so few carriers. At 300 K the gap is too wide for the sums to give them.", "The highest power factor is sought among the dopings of 10¹⁷ to 10²¹ per cm³ that give the coefficient the carriers' own sign, and leave the Fermi level within 0.5 eV of the gap. At 300, 600 and 900 K it is still rising at one of those limits. At 300 K its coefficient is under 100 μV/K in size, so the carriers' own conduction of heat would leave a poor thermoelectric."]}, "run_times": {"this_property": ["r²SCAN single point, 2 runs (4 atoms): 4 s (144 k-points) and 8 s (450 k-points) on 4 vCPUs (Intel Xeon 6975P-C).", "r²SCAN single point with band energies, 2 runs (4 atoms, 288 k-points): 8 s (bands at 4 k-points) and 15 s (bands at 173 k-points) on 4 vCPUs (Intel Xeon).", "r²SCAN+SOC single point with band energies, 4 runs (4 atoms, 240 k-points): from 8 s (bands at 6 k-points) to 22 s (bands at 56 k-points) on 4 vCPUs (Intel Xeon), summing to 64 s.", "BoltzTraP2, band interpolation and Boltzmann transport (4 atoms, 12 bands, 78 irreducible k-points): 25 s on 4 vCPUs (Intel Xeon).", "BoltzTraP2, band interpolation and search for valleys (4 atoms, 12 bands, 78 irreducible k-points): 35 s on 4 vCPUs (AMD EPYC).", "Together these used 11 vCPU-minutes."]}}